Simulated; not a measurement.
{"formula": "LaCoGa2", "space_group": "Cmcm", "property": "electric field gradients and quadrupole couplings", "method": {"name": "r²SCAN", "program": "dft", "known_error": "In our tests on 74 crystals, 83 quadrupole couplings of various elements lay typically 10% from the measured ones, and within 25% four times in five, though small ones can be far off."}, "notes": ["The gradients are for atoms at rest. Vzz is the tensor's principal value of largest size. A coupling is the size of eQVzz/h, for the isotope's tabulated quadrupole moment Q (Stone, IAEA, INDC(NDS)-0833, 2021).", "The remaining notes are on the crystal's structure and ground state.", "r²SCAN puts the magnetic metals Cr, Fe and Co too low in energy beside many of their compounds, so one that has been made can seem unstable, most of all where that element is among its competing phases."], "caution": "Some of these results are doubtful; see the notes after them.", "structure": {"cell": {"a": 4.108, "b": 10.245, "c": 7.106}, "sites": [["La", "4c", 0, 0.0488, 0.25], ["Co", "4c", 0, 0.7951, 0.25], ["Ga", "8f", 0, 0.329, 0.0545]], "relaxed_in": "r²SCAN", "starting_structure": "a guess, made by putting other elements into a known structure and scaling its cell"}, "values": {"sites": {"La": {"Vzz_1e21_V_per_m2": 6.96, "asymmetry": 0.7, "isotope": "139La", "quadrupole_coupling_size_MHz": 34.7, "highest_NQR_line_MHz": 7.04}, "Co": {"Vzz_1e21_V_per_m2": 7.2, "asymmetry": 0.34, "isotope": "59Co", "quadrupole_coupling_size_MHz": 73.1, "highest_NQR_line_MHz": 15.5}, "Ga": {"Vzz_1e21_V_per_m2": 6.05, "asymmetry": 0.28, "Vzz_axis": "at 78° to its shortest bond (to Co)", "isotope": "69Ga", "quadrupole_coupling_size_MHz": 25.0, "highest_NQR_line_MHz": 12.7}}}, "ground_state": {"method": "r²SCAN", "program": "dft", "energy_above_hull_meV_per_atom": 162, "magnetic_order": "none"}, "notes_on_the_results": {"notes": ["By Löwdin's projections, Ga's p orbital along the axis of Vzz holds 0.72 electrons, and the two across it 0.77 each on average. These counts move charge from anions to cations, so they compare only between sites with like neighbours, and to about 0.03 electron. In our tests an imbalance of under 0.2 electron followed the gradient poorly.", "At La and Co, a coarser mesh of k-points may change the gradient by up to a quarter, or by 0.04 × 10²¹ V/m² where it is small.", "The remaining notes are on the crystal's structure and ground state.", "The crystal's relaxation began in space group P2_1/m with 8 atoms in the primitive cell, and ended within 0.03 Å of the higher symmetry of space group Cmcm.", "Another structure of this formula, one built by analogy with a form of SmCoGa₂, in space group Cmmm, lies 61 meV per atom below the crystal."]}, "run_times": {"this_property": ["r²SCAN single point with electric field gradients, 2 runs (8 atoms): 39 s (1,296 k-points) and 57 s (2,640 k-points) on 16 vCPUs (Intel Xeon).", "r²SCAN single point (8 atoms, 648 k-points): 21 s on 16 vCPUs (Intel Xeon).", "Together these used 31 vCPU-minutes."]}}